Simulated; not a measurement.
{"formula": "MgP2O6", "space_group": "C2/c", "property": "point defect", "of": {"defect": "V on Mg's site", "site": ["Mg", "4e", 0, 0.5526, 0.25]}, "method": {"name": "r²SCAN supercell at one k-point, searched from several starting structures in PBEsol, corrected for its size, and set against HSE06's band edges", "program": "VASP 6.6.1, with our DFT code for the band edges and the permittivity, and pydefect 0.10.1 for the correction", "known_error": "Twenty-nine levels of Ti to Cu, nearly all in tetrahedral semiconductors, were 0.2 eV from measured ones on average, but both in gaps of over 3.5 eV were 0.8 too high; formation energies were 0.5 eV off for Schottky and Frenkel pairs, nearly all in halides, and a like calculation of neutral oxygen vacancies was 0.8 eV off."}, "notes": ["Only the nearest neighbours are listed, so longer bonds may be left out.", "The remaining notes are on the crystal's structure and ground state.", "The gap in r²SCAN is typically 20 to 30% too narrow, by our tests."], "caution": "Some of these results are doubtful; see the notes after them.", "values": {"stable_charges": null, "transition_levels": null, "formation_energy_with_fermi_level_at_valence_band_top_eV": null, "formation_energy_with_fermi_level_in_mid_gap_eV": null}, "structure": {"cell": {"a": 11.749, "b": 8.261, "c": 9.982, "beta": 119.04}, "sites": [["Mg", "4c", 0.25, 0.25, 0], ["Mg", "4e", 0, 0.5526, 0.25], ["P", "8f", 0.0088, 0.2383, 0.4768], ["P", "8f", 0.1972, 0.0096, 0.6967], ["O", "8f", 0.0289, 0.3809, 0.4033], ["O", "8f", 0.0493, 0.2588, 0.9185], ["O", "8f", 0.0759, 0.1072, 0.1517], ["O", "8f", 0.1444, 0.146, 0.5665], ["O", "8f", 0.2016, 0.4191, 0.8246], ["O", "8f", 0.2333, 0.0795, 0.8474]], "relaxed_in": "r²SCAN", "starting_structure": "a calculated one from the Materials Project"}, "ground_state": {"method": "r²SCAN", "program": "our DFT code", "energy_above_hull_meV_per_atom": 0, "magnetic_order": "none"}, "notes_on_the_results": {"notes": ["Charges from +3 to −3 were calculated, in a supercell of 108 atoms whose images lie 10.0 Å apart. There, at one mean-value k-point, away from Γ, VASP relaxed 43 defect structures with PBEsol, and then, with r²SCAN, the best at each charge that the defect held. A relaxation stops, often at its first step in the second functional, once it is predicted to gain under 4 meV more in the first or 8 meV in the second, and that gain is counted. One that runs out of steps may have up to 50 meV left. The size correction (after Kumagai and Oba) uses a static permittivity of 4.6 to 6.0 by axis. Of two sites it is on the one that is lowest at a charge of +3, by 0.16 eV in PBEsol. Its other charges were started only there, and on another site its levels may differ.", "The band edges are HSE06's, by our DFT code, 7.7 eV apart. Aligned by the mean electrostatic potential, HSE06's valence-band top lies 0.87 eV below r²SCAN's, and its conduction-band bottom 0.35 eV above r²SCAN's, whose gap is 6.52 eV with the supercell's settings. Unless it is said below, a deep level stays put while those edges move, so its depth changes by that edge's shift.", "The defect's levels aren't settled, since at a charge of −1 a run didn't finish or didn't settle.", "The study goes on without counting those runs of the defect, so none of the numbers below is settled. That leaves no calculated state at a charge of −1, though one there may be stable. It may lie far lower, so any formation energy below may be far too high, and any charge beyond those that were calculated is a guess. As the Fermi level rises through the gap, the defect's charge goes from +2 to +1, then 0, then −2, then −3. (+2/+1) lies 1.18 eV above the valence-band top and 6.56 eV below the conduction-band bottom. (+1/0) lies 3.75 eV above the valence-band top and 3.99 eV below the conduction-band bottom. (0/−2) isn't settled: at a charge of −1, a state that holds its hole may be missing. Whatever that state's energy, the charges 0 and −2 cross 6.43 eV above the valence-band top and 1.32 eV below the conduction-band bottom. The charge of 0 may not be stable at all, since the state at a charge of −1 may lie lower. (−2/−3) lies 7.10 eV above the valence-band top and 0.64 eV below the conduction-band bottom.", "At a charge of +2, with one unpaired electron and 88% of the atoms' spin on one V, it has 6 O at 1.86 to 2.03 Å, where Mg had 6 O at 1.99 to 2.16 Å. At a charge of +1, with two unpaired electrons and 97% of the atoms' spin on one V, it has 6 O at 1.96 to 2.09 Å, where Mg had 6 O at 1.99 to 2.16 Å. At a charge of 0, with three unpaired electrons and 99% of the atoms' spin on one V, it has 6 O at 2.07 to 2.18 Å, where Mg had 6 O at 1.99 to 2.16 Å. At a charge of −2, with three unpaired electrons and 98% of the atoms' spin on one V, it has 6 O at 2.07 to 2.19 Å, where Mg had 6 O at 1.99 to 2.16 Å, and one P atom has moved 1.0 Å off its site. At a charge of −3, with two unpaired electrons and 91% of the atoms' spin on one V, it has 6 O at 2.06 to 2.19 Å and 1 P at 2.37 Å, where Mg had 6 O at 1.99 to 2.16 Å, and 2 P atoms have moved 0.9 to 1.1 Å off their sites.", "Formation energy, not settled: 0.47 eV with the Fermi level in mid-gap (−4.47 eV at the valence-band top and −2.81 eV at the conduction-band bottom), under the conditions of growth that favour the defect most, with chemical potentials, counted from the elements at 0 K, of −2.55 eV for V and −4.22 eV for Mg, in equilibrium with elemental P, solid VP₃O₉ from the Materials Project and solid VPO₄ from the Materials Project. Where the energy is below zero, the defect would form until it had moved the Fermi level.", "At a charge of +1 the defect can capture an electron from the conduction-band bottom, which frees 3.99 eV. Its luminescence isn't settled, since its levels aren't, so these numbers are only for information. The atoms then move, by 2.0 amu^½ Å in mass-weighted distance, and give 1.08 eV to phonons, so the emission peaks at 2.91 eV. Of that relaxation, 0.37 eV is the correction for the cell's size, mostly for the ions' polarisation beyond it. The motion and its forces are only those within the cell. By the forces that set off that motion, the phonons' mean energy is 104 meV, and so the Huang–Rhys factor is 10. That makes the band 0.79 eV wide at half its height in the cold, and 0.80 eV at 300 K. The two states' parabolas cross 2.0 eV up, which is the classical barrier to capture without light. Any error in HSE06's gap passes into these energies.", "At a charge of +3, −1 and −3 at least one starting structure didn't settle, or rearranged the whole cell, and is left out. Where V has a partly filled d or f shell, its levels are less sure, since r²SCAN misplaces such a shell.", "Another form of this crystal is 2 meV per atom lower, so this one may be unstable to a distortion that this supercell can't hold."]}, "run_times": {"this_property": ["Our DFT code, r²SCAN single point (36 atoms, 30 k-points): 37 s on 4 vCPUs (AMD EPYC).", "Our DFT code, HSE06 single point with band energies (36 atoms, 16 k-points, bands at 1 k-point): 1.8 min on 16 vCPUs (AMD EPYC).", "Our DFT code, r²SCAN single point with band energies (36 atoms, 48 k-points, bands at 4 k-points): 10 s on 16 vCPUs (AMD EPYC).", "Our DFT code, r²SCAN DFPT Γ-point phonons, permittivity and Born charges with their ground state (36 atoms, 30 k-points, further k-points of its own for the field's response): 94 s on 16 vCPUs (AMD EPYC).", "pydefect, finite-size charge corrections, 43 runs: 2 to 4 s each on 4 vCPUs, summing to 1.9 min.", "Its runs, timed or not, include those on the perfect crystal, and any on an element, but not those behind its hull of competing phases."]}}